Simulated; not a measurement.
{"formula": "Ta2RuPtSn2", "space_group": "I-42d", "property": "elastic stiffness", "method": {"name": "r²SCAN, from the stresses under strains of about 1% with the atoms relaxed, at 0 K", "program": "dft", "known_error": "In our tests of r²SCAN on semiconductors and insulators without moments, the bulk modulus was typically 6% from the measured one (167 crystals), and the shear modulus 4%, mostly too high (57)."}, "notes": ["The constants are the independent ones, in Voigt's notation, with x along a and y in the plane of a and b.", "The first three moduli are a polycrystal's, as Hill's means of Reuss's and Voigt's bounds, and they give the sound speeds and the Debye temperature. The hydrostatic bulk modulus is a single crystal's, in the limit of zero pressure. The minimum conductivity is Cahill's estimate of what vibrations alone would carry in the same solid fully disordered, at high temperature, and isn't the crystal's.", "An elastically stable crystal can still have unstable vibrations.", "The values leave out spin–orbit coupling.", "The remaining notes are on the crystal's structure and ground state.", "In an intermetallic compound, boride, carbide or silicide of a transition metal, the gap in r²SCAN can be too wide as well as too narrow."], "values": {"bulk_modulus_GPa": 183, "shear_modulus_GPa": 75.8, "young_modulus_GPa": 200, "poisson_ratio": 0.32, "elastically_stable": true, "elastic_constants_GPa": {"C11": 273, "C12": 138, "C13": 137, "C33": 275, "C44": 81.6, "C66": 80.4}, "density_g_per_cm3": 12.5, "hydrostatic_bulk_modulus_GPa": 183, "bulk_modulus_bounds_GPa": [183, 183], "shear_modulus_bounds_GPa": [75.5, 76.0], "universal_anisotropy_index": 0.03, "bulk_over_shear_modulus": 2.42, "young_moduli_along_x_y_z_GPa": [181, 181, 184], "linear_compressibilities_along_x_y_z_per_TPa": [1.83, 1.83, 1.81], "longitudinal_sound_speed_km_per_s": 4.77, "transverse_sound_speed_km_per_s": 2.46, "mean_sound_speed_km_per_s": 2.76, "debye_temperature_K": 303, "minimum_lattice_thermal_conductivity_W_per_m_K": 0.74}, "structure": {"cell": {"a": 6.205, "c": 12.374}, "sites": [["Ta", "8d", 0.2424, 0.25, 0.125], ["Ru", "4a", 0, 0, 0], ["Pt", "4b", 0, 0, 0.5], ["Sn", "8d", 0.7547, 0.25, 0.125]], "relaxed_in": "r²SCAN", "starting_structure": "a calculated one from the Open Quantum Materials Database"}, "ground_state": {"method": "r²SCAN", "program": "dft", "energy_above_hull_meV_per_atom": 0, "magnetic_order": "none"}, "run_times": {"this_property": ["r²SCAN relaxation in a fixed cell for the elastic constants, 2 runs (12 atoms, 75 k-points, 4 steps): 21 to 22 s each on 16 vCPUs (AMD EPYC).", "r²SCAN relaxation in a fixed cell for the elastic constants, 2 runs (12 atoms, 75 k-points, 5 steps): 46 to 50 s each on 4 vCPUs (AMD EPYC).", "Together these used 18 vCPU-minutes."]}}